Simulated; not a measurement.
{"formula": "Ti4Ga2CO", "space_group": "P-3m1", "property": "plasma frequency and Fermi velocity", "method": {"name": "r²SCAN", "program": "The DFT code and BoltzTraP2 26.3.1", "known_error": "In our tests on 28 metals, its plasma frequencies missed the measured ones by 13% in the median and were mostly too high, most of all in the magnets Fe and FeSn, at 1.7 and 2.6 times the measured."}, "notes": ["BoltzTraP2 interpolated the bands from 236 irreducible k-points. The sums over the Fermi surface are at 300 K, without spin–orbit coupling. The plasma frequency is Drude's, unscreened. All electrons are taken to have one mean free path λ, which isn't calculated. Correlations that make electrons heavier are left out."], "values": {"plasma_frequency_eV": 2.72, "rms_fermi_velocity_1e5_m_per_s": 3.14, "resistivity_times_mean_free_path_1e-16_ohm_m2": 21.9, "lowest_plasma_frequency_eV": 1.43, "highest_plasma_frequency_eV": 3.18, "resistivity_times_mean_free_path_along_best_axis_1e-16_ohm_m2": 16.1, "resistivity_times_mean_free_path_along_worst_axis_1e-16_ohm_m2": 76.4}, "structure": {"cell": {"a": 3.023, "c": 13.34}, "sites": [["Ti", "2d", "1/3", "2/3", 0.0866], ["Ti", "2d", "1/3", "2/3", 0.4095], ["Ga", "2d", "1/3", "2/3", 0.7493], ["C", "1a", 0, 0, 0], ["O", "1b", 0, 0, 0.5]], "relaxed_in": "r²SCAN", "starting_structure": "a calculated one, made by putting other elements into a structure from the Materials Project or the Crystallography Open Database and relaxing it with the learned potential PET-OMat"}, "ground_state": {"method": "r²SCAN", "program": "dft", "energy_above_hull_meV_per_atom": 62, "magnetic_order": "none"}, "notes_on_the_results": {"notes": ["The plasma frequency is 3.18 eV in the ab plane and 1.43 along c, with a root mean square of 2.72. On their own k-mesh, these sums have 0.38 states per eV and atom at the Fermi level.", "The resistivity times λ is 16.1 × 10⁻¹⁶ Ω m² in the ab plane and 76.4 along c, with a harmonic mean of 21.9."]}, "run_times": {"this_property": ["r²SCAN single point with band energies (8 atoms, 441 k-points, bands at 100 k-points): 10 s on 4 vCPUs (AMD EPYC).", "r²SCAN single point with band energies, 2 runs (8 atoms, 441 k-points): 5 s (bands at 236 k-points) and 9 s (bands at 320 k-points) on 16 vCPUs (AMD EPYC).", "BoltzTraP2, band interpolation and Boltzmann transport, 2 runs (8 atoms, 7 bands): 3 s (100 irreducible k-points) and 3 s (236 irreducible k-points) on 4 vCPUs (AMD EPYC).", "Together these used 4.8 vCPU-minutes."]}}